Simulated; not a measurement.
{"formula": "ScCoP", "space_group": "Pnma", "property": "surface energy and work function", "of": {"face": "(1 0 0)", "termination": "Sc, with Co at 0.87 Å beneath it as cut"}, "method": {"name": "r²SCAN on a slab", "program": "dft", "known_error": "In our r²SCAN tests on four faces of Fe and Ni, work functions were 0.25 to 1.0 eV too low, and Fe's mean surface energy matched measurement; other magnets' are untested."}, "notes": ["The slab was started in the crystal's magnetic order, and no other was tried at the face.", "The surface stress is rough: in our test on one face of a metal, it went from 0.8 to 1.9 N/m with the mesh and the thickness.", "The moments are sizes, for each element's outermost atoms, however deep those lie. Each is within a sphere whose radius is about 0.4 of its atom's shortest bond, so a change in that bond at the face changes the value by that alone.", "The cut parts a slightly buckled plane of atoms, and a face that ends in the whole plane can have very different values.", "The cut breaks 22.9 Sc–Co (2.75 to 2.85 Å), 15.3 Sc–P (2.68 Å), 15.3 Sc–Sc (3.23 to 3.24 Å), 7.6 Co–Co (2.80 Å) and 7.6 Co–P (2.33 Å) bonds per nm², for the two new faces together.", "The slab is bare and stoichiometric. A learned potential (PET-OMat) chose its cut and starting positions, from which r²SCAN relaxed it. A reconstruction may have been missed, and no other thickness was tried.", "The remaining notes are on the crystal's structure and ground state.", "r²SCAN can give a metal moments that are too large, or that the real one lacks, and can choose the wrong order."], "caution": "The crystal's structure or ground state is in some doubt; see the notes after the results.", "structure": {"cell": {"a": 6.262, "b": 3.785, "c": 6.927}, "sites": [["Sc", "4c", 0.0107, 0.25, 0.1886], ["Co", "4c", 0.15, 0.25, 0.5618], ["P", "4c", 0.2817, 0.25, 0.8862]], "relaxed_in": "r²SCAN", "starting_structure": "a calculated one from the Materials Project", "slab": {"atoms": 24, "thickness_A": 12.5, "surface_cell": {"a": 3.78, "b": 6.93, "gamma": 90.0}}}, "values": {"surface_energy_J_per_m2": 2.04, "work_function_eV": 2.9, "tensile_surface_stress_averaged_over_directions_N_per_m": 0.6, "outer_atoms_move_out_from_slab_middle_A": {"Sc": -0.19}, "moment_within_spheres_of_topmost_atoms_μB": {"Co": 1.26}, "their_moment_within_spheres_in_the_crystal_μB": {"Co": 0.99}}, "ground_state": {"method": "r²SCAN", "program": "dft", "energy_above_hull_meV_per_atom": 0, "magnetic_order": "ferromagnetic"}, "notes_on_the_results": {"notes": ["The remaining notes are on the crystal's structure and ground state.", "Learned potentials relaxed some other structures of this formula and put them higher, and DFT didn't calculate them, so one may still be lower."]}, "run_times": {"this_property": ["The learned potential PET-OMat, first guess at the structure, which DFT may not use (12 atoms): 9 s on 4 vCPUs (AMD EPYC).", "The learned potential PET-OMat, screening and relaxations of candidate slabs, 3 runs (at most 96 atoms): from 44 s (1 face) to 3.8 min (14 faces) on 16 vCPUs (AMD EPYC), summing to 5.3 min.", "r²SCAN relaxation in a fixed cell, 3 runs (spin-polarised, cell with vacuum): from 79 s (24 atoms, 60 k-points, 6 steps) to 2.6 min (24 atoms, 60 k-points, 7 steps) on 16 vCPUs (AMD EPYC), summing to 5.4 min.", "r²SCAN single point, 6 runs (spin-polarised): from 33 s (12 atoms, 1,320 k-points) to 1.9 min (24 atoms, 135 k-points, cell with vacuum) on 16 vCPUs (AMD EPYC), summing to 6.6 min.", "Together these used 4.6 vCPU-hours.", "These runs were for 3 cuts of its faces together."]}}